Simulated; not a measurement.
{"formula": "Sr2Ta2O7", "space_group": "C2/m", "property": "lattice thermal conductivity", "of": {"temperature_K": 600}, "method": {"name": "the phonons' Boltzmann equation with three-phonon, four-phonon and isotope scattering, and wave-like tunnelling between branches, on forces from r²SCAN", "program": "The DFT code, phono3py 4.13 and FourPhonon 1.3, with our own scripts for the force constants", "known_error": "In our tests near 300 K, some in PBEsol, crystals that were too anharmonic for this method or had imaginary modes came out at 0.3 to 4 times the measured value."}, "notes": ["The crystal is taken as perfectly ordered, and any mixing of its elements on one kind of site, as in a solid solution, would usually lower the conductivity, and greatly if their masses differ widely.", "An element's sites are numbered in the order in which the structure lists them.", "Wavevectors q are in the reciprocal axes of the conventional cell. After ≡ comes the shortest equivalent one.", "The values leave out spin–orbit coupling.", "The remaining notes are on the crystal's structure and ground state.", "In a wide-gap oxide of Ti, V, Nb, Ta, Mo or W, the gap in r²SCAN is typically 0 to 15% below the measured edge of absorption, by our tests."], "caution": "Some of these results are doubtful; see the notes after them.", "values": {"conductivity_W_per_m_K": null}, "structure": {"cell": {"a": 6.824, "b": 10.348, "c": 5.676, "beta": 101.97}, "sites": [["Sr", "4g", 0, 0.3138, 0], ["Ta", "4i", 0.2509, 0, 0.3928], ["O", "2c", 0, 0, 0.5], ["O", "4i", 0.4347, 0, 0.6979], ["O", "8j", 0.2231, 0.1491, 0.213]], "relaxed_in": "r²SCAN", "starting_structure": "a calculated one from the Alexandria database"}, "ground_state": {"method": "r²SCAN", "program": "dft", "energy_above_hull_meV_per_atom": 109, "magnetic_order": "none"}, "notes_on_the_results": {"notes": ["The conductivity isn't settled, since at 600 K the calculated widths of its phonons are on average 8.1% of their frequencies, and we trust this perturbation theory only up to 8%. The fitted force constants give no imaginary phonon.", "The solution itself came to 1.79 W/(m K), as a mean over directions. That and the figures below may be far off, and count as no values. In our tests, crystals that were too anharmonic mostly came out at 0.4 to 0.9 times their measured conductivities, but CuI at 4 times. The force constants were fitted to the forces in 128 randomly displaced supercells, with Born charges found by perturbation theory with r²SCAN.", "By direction, the solution came to 2.01 W/(m K) along a, 1.56 along b and 1.79 along c.", "The heat capacity is 2.15 MJ/(m³ K). In displacements as large as classical thermal motion's, the cubic forces are 22% of the harmonic ones. The strongest bonds set that figure, which says little of a loosely held atom. Over all the modes, most of which carry little heat, the phonons' widths are on average 8.1% of their frequencies. Four-phonon collisions make 26% of the scattering of those that carry the heat.", "Half of the heat is carried by phonons below 41 cm⁻¹, and nine tenths below 287, in a spectrum that reaches 919 and whose widest gap runs from 450 to 622. Half is carried by free paths of over 10 nm, in modes that hold 1.1% of the heat capacity. Half is carried by phonons that are faster than 2.4 km/s, and half by those that live longer than 4.2 ps. These medians follow whichever modes still carry the heat, so more scattering can raise them.", "By frequency, in steps of 50 cm⁻¹ from zero, the shares of the heat are 59, 15, 7, 4, 3, 2, 2, 1 and 1%, with 5% above 450. By branch, counted from the lowest at each wavevector, the first 6 carry 33, 26, 11, 3, 1 and 1%, and the other 27 together 24%.", "These are the 8 modes with the largest shares of the heat on this mesh of 810 wavevectors, each with its number of equivalent wavevectors, its frequency, speed and lifetime, and their joint share: branch 2 at q = (0, 1/5, 0), ×2, 18 cm⁻¹, 2.8 km/s, 46 ps, 2.7%; branch 2 at q = (0, 1/5, 1/9), ×4, 22 cm⁻¹, 3.1 km/s, 22 ps, 2.5%; branch 2 at q = (0, 0, 1/9), ×2, 16 cm⁻¹, 2.6 km/s, 48 ps, 2.5%; branch 1 at q = (1/9, 0, 0), ×2, 13 cm⁻¹, 2.6 km/s, 55 ps, 2.3%; branch 3 at q = (0, 0, 1/9), ×2, 29 cm⁻¹, 4.3 km/s, 14 ps, 1.9%; branch 1 at q = (0, 1/5, 0), ×2, 11 cm⁻¹, 1.8 km/s, 81 ps, 1.9%; branch 2 at q = (1/9, 0, 0), ×2, 15 cm⁻¹, 2.7 km/s, 43 ps, 1.9%; branch 1 at q = (1/9, 1/5, −1/9), ×4, 20 cm⁻¹, 2.9 km/s, 18 ps, 1.8%. The modes nearest Γ also stand for the longer waves that the mesh misses, so their shares, and those of the lowest frequencies, depend on the mesh. The four-phonon rates are sampled at random, so the lifetime and share of a mode that is scattered mostly that way can be far off.", "It would be 32% higher without four-phonon scattering, the same with one isotope of each element, and the same by relaxation times. Tunnelling between modes gives 24% of it, or 0.43 W/(m K), which is left out of the shares of the heat above. Our own correction for the longest sound waves, which phono3py's mesh samples poorly, gives 9% of the conductivity. In grains of 100 nm, whose walls scatter every phonon, it is 1.52 W/(m K), or 85% as much. That includes 0.44 W/(m K) of tunnelling, which was calculated again with the walls' scattering added to the modes' widths. Of the heat in those grains, tunnelling aside, half is carried below 50 cm⁻¹ and nine tenths below 323, and the lowest three branches carry 64%. With tunnelling, the conductivity within such a grain is 1.81 W/(m K) along a, 1.28 along b and 1.49 along c. Tunnelling isn't calculated again for the mean values without four-phonon scattering and with one isotope of each element, but is held at 0.43 W/(m K).", "By the fitted force constants, the lowest optical mode at Γ is 74 cm⁻¹, with 50% of its kinetic energy on Ta and 45% on O (44% on O3); and the lowest mode of the waves that double the cell, at q = (1, 0, 1/2) ≡ (0, 1, 1/2), is 28 cm⁻¹, with 54% of its kinetic energy on Ta, 30% on Sr and 16% on O. Under 40 cm⁻¹ the fit can be off by tens of cm⁻¹, and can hide a weak instability. A mode can be low because its atoms are heavy, so these shares needn't show which atom is held most loosely.", "At 600 K its phonons are strongly damped. Heat then also shifts their frequencies, which is left out, and can change the value by a third or more.", "A separate calculation of its harmonic spectrum, by frozen waves, found no imaginary mode at its own wavevectors.", "The remaining notes are on the crystal's structure and ground state.", "The crystal lies 109 meV per atom above another structure of this formula, one from the Materials Project in space group Cmc2_1."]}, "run_times": {"this_property": ["Drawing of randomly displaced supercells: 2 s on 4 vCPUs (AMD EPYC).", "r²SCAN single point, 94 runs: from 9 s (33 atoms, 4 k-points) to 27 s (55 atoms, 4 k-points) on 4 vCPUs (AMD EPYC), summing to 26 min.", "r²SCAN single point, 38 runs: from 7 s (55 atoms, 9 k-points) to 12 s (55 atoms, 6 k-points) on 16 vCPUs (AMD EPYC), summing to 5.6 min.", "r²SCAN DFPT permittivity and Born charges with their ground state (11 atoms, 48 k-points, further k-points of its own for the field's response): 12 s on 16 vCPUs (AMD EPYC).", "phono3py and FourPhonon, phonon Boltzmann transport with three-phonon scattering and randomly sampled four-phonon processes, after a fit of force constants to given forces (11 atoms, 810 three-phonon q-points): 4.3 min on 16 vCPUs (Intel Xeon).", "Together these used 4.4 vCPU-hours."]}}